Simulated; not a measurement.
{"material": "GaN/Al₀.₄₃₇₅Ga₀.₅₆₂₅N on GaN(0001)", "family": "junctions of wurtzite nitrides and oxides", "design": {"substrate": "GaN", "face": "0001", "first": "GaN", "second": "Al0.4375Ga0.5625N"}, "junction": "GaN/Al₀.₄₃₇₅Ga₀.₅₆₂₅N on GaN(0001)", "substrate": "GaN", "face": "0001", "method": "VASP. Each layer is strained to the substrate's lattice and relaxed in r²SCAN+rVV10. Its band edges are HSE06's, plus the shift that spin–orbit coupling gives the valence edge in r²SCAN. A superlattice of the two, relaxed in r²SCAN, lines them up. An alloy's conduction edge is the centre of its lowest unfolded valley.", "check_against_measurements": {"summary": "Against ten measured wurtzite junctions, all with GaN or ZnO as one side, changes in the barrier for holes were worse than predicting none. That comes from ScAlN on GaN, which missed a second-hand value (Jin et al., 2020, as quoted by Lonergan et al., 2026) by 0.79 eV. Our DFT code gives the same barrier within 0.01, and the cause is unchecked. Scandium was left out of these rules after that was seen. The other nine missed by 0.07 on average, where their measured barriers average only 0.11 and none is over 0.25, so they miss the bar too. Of four barriers for electrons, two came out at about half the measured value, and one at over twice it. Larger barriers are unchecked, and the gaps weren't scored.", "properties": {"barrier for electrons": {"bar": "missed, with only four measured junctions against the six needed, which were 0.18 eV off on barriers that average 0.33", "least_change_taken_as_resolved": "0.35 eV"}, "barrier for holes": {"bar": "missed, with an error in a change of 0.25 eV, or 0.09 without one junction with scandium, where predicting no change has 0.17 and the bar is half of that", "least_change_taken_as_resolved": "0.35 eV"}}, "failed": {"barrier for holes, counting one junction with scandium, which was then left out of the family": "an error in a change of 0.25 eV, against a bar of 0.09 and 0.17 for predicting no change"}}, "limits": "The atoms are at rest and the interfaces abrupt. Each layer is taken as coherent and uniform, whether or not it could be grown so. This method's gaps are mostly too small, by up to about 0.3 eV in cubic III–V compounds, 0.5 in cubic II–VI ones and 0.9 in ZnO, so it can close a narrow gap that is really open. On this polar face the layers' polarisation gives them fields. The barriers are the steps at the interfaces, without those. An alloy's small cell can split its top valence bands without any strain, which lifts its valence edge. The small cell also mixes the valleys, so the conduction edge can lie 0.3 eV above the cell's lowest level, and is then uncertain by about 0.1. The line-up is the mean over two cuts of the alloy's cell, of which the first is shown.", "definition": "A barrier is the step in energy that a carrier meets in passing from the first layer into the second, as the mean of the superlattice's two interfaces. For electrons it is the second layer's conduction edge less the first's, and for holes the first layer's valence edge less the second's.", "barriers_eV": {"HSE06": {"electrons": 0.49, "holes": 0.287}, "HSE06 with spin–orbit coupling": {"electrons": 0.49, "holes": 0.29}}, "alignment_as_calculated": "of type I, with both carriers in the first layer, though its smaller barrier is near enough to zero for the method's error to change the type", "fields_along_0001_in_the_superlattices_layers_MV_per_cm": [-2.0, 1.8], "first_layer": {"material": "GaN", "cell": "four atoms", "unstrained_a_by_Vegards_law_A": 3.182, "mean_strain_in_plane_percent": 0.0, "strain_along_growth_axis_percent": -0.0, "mean_tensile_stress_in_plane_GPa": 0.0, "mean_bond_lengths_A": {"Ga–N": 1.947}, "band_gap_eV": {"HSE06": 3.224, "HSE06 with spin–orbit coupling": 3.223}, "HSE06_valleys_above_conduction_edge_eV": {"Γ": [-0.0], "U": [2.18, 2.18, 2.18], "K": [3.11], "M": [3.15, 3.15, 3.15]}, "r2SCAN_splitting_of_top_two_valence_bands_eV": 0.004, "structure_before_relaxing": {"cell_A": [[3.182, 0.0, 0.0], [-1.591, 2.756, 0.0], [0.0, 0.0, 5.181]], "symbols": ["Ga", "N", "Ga", "N"], "positions_A": [[0.0, 1.837, 1.295], [0.0, 1.837, 3.238], [1.591, 0.919, 3.886], [1.591, 0.919, 0.648]]}, "structure_after_relaxing": {"cell_A": [[3.182, 0.0, 0.0], [-1.591, 2.756, 0.0], [0.0, 0.0, 5.181]], "symbols": ["Ga", "N", "Ga", "N"], "positions_A": [[0.0, 1.837, 1.291], [0.0, 1.837, 3.243], [1.591, 0.919, 3.881], [1.591, 0.919, 0.652]]}}, "second_layer": {"material": "Al0.4375Ga0.5625N", "cell": "one special quasirandom structure of 32 atoms", "unstrained_a_by_Vegards_law_A": 3.147, "mean_strain_in_plane_percent": 1.11, "strain_along_growth_axis_percent": -0.41, "mean_tensile_stress_in_plane_GPa": 5.3, "mean_bond_lengths_A": {"Al–N": 1.905, "Ga–N": 1.956}, "band_gap_eV": {"HSE06": 4.002, "HSE06 with spin–orbit coupling": 4.003}, "HSE06_valleys_above_conduction_edge_eV": {"Γ": [0.0], "U": [1.68, 1.68, 1.68], "M": [2.38, 2.34, 2.36], "K": [2.34]}, "r2SCAN_splitting_of_top_two_valence_bands_by_strain_and_the_cells_low_symmetry_eV": 0.102, "structure_before_relaxing": {"cell_A": [[6.364, 0.0, 0.0], [-3.182, 5.511, 0.0], [0.0, 0.0, 10.111]], "symbols": ["Al", "N", "Al", "N", "Ga", "N", "Ga", "N", "Al", "N", "Al", "N", "Ga", "N", "Ga", "N", "Ga", "N", "Ga", "N", "Al", "N", "Ga", "N", "Ga", "N", "Al", "N", "Ga", "N", "Al", "N"], "positions_A": [[0.0, 1.837, 1.264], [0.0, 1.837, 3.16], [1.591, 0.919, 3.792], [1.591, 0.919, 0.632], [0.0, 1.837, 6.319], [0.0, 1.837, 8.215], [1.591, 0.919, 8.847], [1.591, 0.919, 5.687], [-1.591, 4.593, 1.264], [-1.591, 4.593, 3.16], [0.0, 3.674, 3.792], [0.0, 3.674, 0.632], [-1.591, 4.593, 6.319], [-1.591, 4.593, 8.215], [0.0, 3.674, 8.847], [0.0, 3.674, 5.687], [3.182, 1.837, 1.264], [3.182, 1.837, 3.16], [4.773, 0.919, 3.792], [4.773, 0.919, 0.632], [3.182, 1.837, 6.319], [3.182, 1.837, 8.215], [4.773, 0.919, 8.847], [4.773, 0.919, 5.687], [1.591, 4.593, 1.264], [1.591, 4.593, 3.16], [3.182, 3.674, 3.792], [3.182, 3.674, 0.632], [1.591, 4.593, 6.319], [1.591, 4.593, 8.215], [3.182, 3.674, 8.847], [3.182, 3.674, 5.687]]}, "structure_after_relaxing": {"cell_A": [[6.364, 0.0, 0.0], [-3.182, 5.511, 0.0], [0.0, 0.0, 10.137]], "symbols": ["Al", "N", "Al", "N", "Ga", "N", "Ga", "N", "Al", "N", "Al", "N", "Ga", "N", "Ga", "N", "Ga", "N", "Ga", "N", "Al", "N", "Ga", "N", "Ga", "N", "Al", "N", "Ga", "N", "Al", "N"], "positions_A": [[0.004, 1.837, 1.272], [0.036, 1.854, 3.171], [1.59, 0.916, 3.771], [1.558, 0.897, 0.693], [0.008, 1.84, 6.3], [0.004, 1.841, 8.246], [1.594, 0.918, 8.867], [1.627, 0.935, 5.672], [-1.596, 4.592, 1.271], [-1.597, 4.593, 3.182], [-0.005, 3.673, 3.758], [-0.037, 3.655, 0.704], [-1.592, 4.592, 6.301], [-1.624, 4.574, 8.258], [-0.006, 3.675, 8.879], [-0.002, 3.676, 5.651], [3.18, 1.845, 1.264], [3.147, 1.861, 3.213], [4.774, 0.922, 3.787], [4.807, 0.941, 0.676], [3.174, 1.842, 6.308], [3.175, 1.878, 8.216], [4.767, 0.924, 8.853], [4.738, 0.937, 5.739], [1.601, 4.588, 1.263], [1.597, 4.553, 3.218], [3.188, 3.675, 3.786], [3.222, 3.694, 0.616], [1.592, 4.583, 6.311], [1.621, 4.569, 8.273], [3.185, 3.67, 8.855], [3.184, 3.634, 5.678]]}}, "superlattice_before_relaxing": {"cell_A": [[6.364, 0.0, 0.0], [-3.182, 5.511, 0.0], [0.0, 0.0, 30.747]], "symbols": ["Ga", "N", "Ga", "N", "Ga", "N", "Ga", "N", "Ga", "N", "Ga", "N", "Ga", "N", "Ga", "N", "Ga", "N", "Ga", "N", "Ga", "N", "Ga", "N", "Ga", "N", "Ga", "N", "Ga", "N", "Ga", "N", "Ga", "N", "Ga", "N", "Ga", "N", "Ga", "N", "Ga", "N", "Ga", "N", "Ga", "N", "Ga", "N", "Al", "N", "Al", "N", "Ga", "N", "Ga", "N", "Al", "N", "Al", "N", "Ga", "N", "Ga", "N", "Ga", "N", "Ga", "N", "Al", "N", "Ga", "N", "Ga", "N", "Al", "N", "Ga", "N", "Al", "N", "Al", "N", "Al", "N", "Al", "N", "Al", "N", "Ga", "N", "Ga", "N", "Ga", "N", "Al", "N"], "positions_A": [[0.0, 1.837, 1.291], [-0.0, 1.837, 3.243], [1.591, 0.919, 3.881], [1.591, 0.919, 0.652], [0.0, 1.837, 6.471], [-0.0, 1.837, 8.423], [1.591, 0.919, 9.062], [1.591, 0.919, 5.833], [0.0, 1.837, 11.652], [-0.0, 1.837, 13.604], [1.591, 0.919, 14.243], [1.591, 0.919, 11.014], [-1.591, 4.593, 1.291], [-1.591, 4.593, 3.243], [-0.0, 3.674, 3.881], [0.0, 3.674, 0.652], [-1.591, 4.593, 6.471], [-1.591, 4.593, 8.423], [-0.0, 3.674, 9.062], [0.0, 3.674, 5.833], [-1.591, 4.593, 11.652], [-1.591, 4.593, 13.604], [-0.0, 3.674, 14.243], [0.0, 3.674, 11.014], [3.182, 1.837, 1.291], [3.182, 1.837, 3.243], [4.773, 0.919, 3.881], [4.773, 0.919, 0.652], [3.182, 1.837, 6.471], [3.182, 1.837, 8.423], [4.773, 0.919, 9.062], [4.773, 0.919, 5.833], [3.182, 1.837, 11.652], [3.182, 1.837, 13.604], [4.773, 0.919, 14.243], [4.773, 0.919, 11.014], [1.591, 4.593, 1.291], [1.591, 4.593, 3.243], [3.182, 3.674, 3.881], [3.182, 3.674, 0.652], [1.591, 4.593, 6.471], [1.591, 4.593, 8.423], [3.182, 3.674, 9.062], [3.182, 3.674, 5.833], [1.591, 4.593, 11.652], [1.591, 4.593, 13.604], [3.182, 3.674, 14.243], [3.182, 3.674, 11.014], [0.004, 1.837, 16.815], [0.036, 1.854, 18.713], [1.59, 0.916, 19.313], [1.558, 0.897, 16.235], [0.008, 1.84, 21.842], [0.004, 1.841, 23.788], [1.594, 0.918, 24.409], [1.627, 0.935, 21.215], [-1.596, 4.592, 16.814], [-1.597, 4.593, 18.725], [-0.005, 3.673, 19.3], [-0.037, 3.655, 16.246], [-1.592, 4.592, 21.844], [-1.624, 4.574, 23.8], [-0.006, 3.675, 24.421], [-0.002, 3.676, 21.193], [3.18, 1.845, 16.807], [3.147, 1.861, 18.755], [4.774, 0.922, 19.329], [4.807, 0.941, 16.219], [3.174, 1.842, 21.85], [3.175, 1.878, 23.759], [4.767, 0.924, 24.396], [4.738, 0.937, 21.281], [1.601, 4.588, 16.805], [1.597, 4.553, 18.76], [3.188, 3.675, 19.328], [3.222, 3.694, 16.158], [1.592, 4.583, 21.853], [1.621, 4.569, 23.816], [3.185, 3.67, 24.397], [3.184, 3.634, 21.221], [0.004, 1.837, 26.951], [0.036, 1.854, 28.85], [1.59, 0.916, 29.45], [1.558, 0.897, 26.372], [-1.596, 4.592, 26.95], [-1.597, 4.593, 28.861], [-0.005, 3.673, 29.437], [-0.037, 3.655, 26.383], [3.18, 1.845, 26.944], [3.147, 1.861, 28.892], [4.774, 0.922, 29.466], [4.807, 0.941, 26.355], [1.601, 4.588, 26.942], [1.597, 4.553, 28.897], [3.188, 3.675, 29.465], [3.222, 3.694, 26.295]]}, "superlattice_after_relaxing": {"cell_A": [[6.364, 0.0, 0.0], [-3.182, 5.511, 0.0], [0.0, 0.0, 30.747]], "symbols": ["Ga", "N", "Ga", "N", "Ga", "N", "Ga", "N", "Ga", "N", "Ga", "N", "Ga", "N", "Ga", "N", "Ga", "N", "Ga", "N", "Ga", "N", "Ga", "N", "Ga", "N", "Ga", "N", "Ga", "N", "Ga", "N", "Ga", "N", "Ga", "N", "Ga", "N", "Ga", "N", "Ga", "N", "Ga", "N", "Ga", "N", "Ga", "N", "Al", "N", "Al", "N", "Ga", "N", "Ga", "N", "Al", "N", "Al", "N", "Ga", "N", "Ga", "N", "Ga", "N", "Ga", "N", "Al", "N", "Ga", "N", "Ga", "N", "Al", "N", "Ga", "N", "Al", "N", "Al", "N", "Al", "N", "Al", "N", "Al", "N", "Ga", "N", "Ga", "N", "Ga", "N", "Al", "N"], "positions_A": [[0.008, 1.842, 1.275], [0.004, 1.839, 3.232], [1.591, 0.918, 3.87], [1.589, 0.916, 0.61], [-0.002, 1.836, 6.461], [-0.001, 1.836, 8.422], [1.591, 0.918, 9.058], [1.591, 0.917, 5.828], [0.0, 1.837, 11.651], [0.001, 1.837, 13.609], [1.586, 0.914, 14.253], [1.591, 0.918, 11.016], [-1.589, 4.594, 1.269], [-1.59, 4.593, 3.229], [-0.0, 3.674, 3.87], [-0.003, 3.674, 0.608], [-1.592, 4.592, 6.464], [-1.592, 4.591, 8.424], [0.0, 3.673, 9.057], [-0.001, 3.674, 5.829], [-1.591, 4.592, 11.649], [-1.589, 4.593, 13.605], [-0.006, 3.672, 14.254], [0.0, 3.673, 11.016], [3.174, 1.84, 1.272], [3.178, 1.838, 3.231], [4.773, 0.918, 3.858], [4.775, 0.92, 0.673], [3.183, 1.836, 6.461], [3.182, 1.836, 8.421], [4.772, 0.917, 9.061], [4.773, 0.918, 5.82], [3.18, 1.835, 11.657], [3.179, 1.834, 13.619], [4.776, 0.919, 14.25], [4.771, 0.917, 11.021], [1.59, 4.584, 1.272], [1.59, 4.589, 3.231], [3.182, 3.674, 3.867], [3.186, 3.676, 0.62], [1.591, 4.593, 6.461], [1.591, 4.592, 8.421], [3.181, 3.673, 9.06], [3.182, 3.674, 5.826], [1.589, 4.591, 11.657], [1.587, 4.591, 13.619], [3.186, 3.676, 14.246], [3.18, 3.672, 11.02], [0.005, 1.838, 16.81], [0.037, 1.856, 18.71], [1.591, 0.917, 19.319], [1.554, 0.895, 16.219], [0.009, 1.841, 21.849], [0.005, 1.842, 23.793], [1.595, 0.919, 24.42], [1.628, 0.937, 21.216], [-1.59, 4.594, 16.817], [-1.592, 4.594, 18.724], [-0.004, 3.673, 19.308], [-0.038, 3.654, 16.223], [-1.592, 4.593, 21.848], [-1.625, 4.575, 23.804], [-0.006, 3.677, 24.43], [-0.001, 3.676, 21.197], [3.178, 1.838, 16.807], [3.148, 1.859, 18.754], [4.775, 0.923, 19.334], [4.809, 0.939, 16.208], [3.175, 1.844, 21.855], [3.175, 1.88, 23.762], [4.768, 0.925, 24.405], [4.739, 0.938, 21.284], [1.592, 4.59, 16.811], [1.595, 4.554, 18.762], [3.189, 3.675, 19.327], [3.22, 3.696, 16.199], [1.593, 4.583, 21.861], [1.622, 4.57, 23.821], [3.186, 3.671, 24.406], [3.185, 3.634, 21.219], [0.005, 1.84, 26.963], [0.038, 1.858, 28.856], [1.586, 0.915, 29.462], [1.558, 0.898, 26.381], [-1.595, 4.592, 26.962], [-1.594, 4.592, 28.869], [-0.005, 3.673, 29.459], [-0.037, 3.656, 26.388], [3.181, 1.847, 26.96], [3.147, 1.862, 28.909], [4.78, 0.922, 29.476], [4.807, 0.942, 26.364], [1.6, 4.588, 26.954], [1.596, 4.551, 28.906], [3.189, 3.679, 29.478], [3.223, 3.695, 26.302]]}, "run_times": ["r²SCAN+rVV10 relaxation of a strained layer in VASP, 2 runs (4 to 32 atoms): 84 to 1,260 s each on 16 vCPUs (Intel Xeon).", "r²SCAN and HSE06 levels of a strained layer in VASP, 2 runs (4 to 32 atoms): 319 to 2,213 s each on 16 vCPUs (AMD EPYC).", "r²SCAN levels of a strained layer, without and with spin–orbit coupling, in VASP, 2 runs (4 to 32 atoms): 88 to 656 s each on 16 vCPUs (AMD EPYC, Intel Xeon).", "r²SCAN relaxation of the superlattice in VASP, 2 runs (96 atoms): 1,085 to 1,783 s each on 60 vCPUs (AMD EPYC, Intel Xeon)."]}